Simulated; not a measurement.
{"series": "Ti on Hf's site in different crystals", "what_changes": "the host, in order of its band gap", "about": "These values are gathered from the members' own records, and the series may have further members that aren't given here. A pair of members is compared in the methods that have both. The methods disagree on it if two put it in opposite orders, each by more than any stated margin, and it's otherwise too close to tell if one is within that margin. Signs are counted likewise. A percentage is null where the mean size is within the margin. Agreement between methods doesn't show that they're right.", "quantities": [{"quantity": "the donor level, at which it stops being positive, in eV below the conduction-band bottom", "methods_and_checks": ["Each member is one guest atom in a supercell at one k-point, corrected for the cell's size, and usually by a larger cell in r²SCAN, which in narrow gaps has four. With VASP its structures were searched for in PBEsol and relaxed in r²SCAN, with rVV10 where that is named. The hybrids HSE06 and DD-RSH-CAM, in our DFT code, start mainly from those and from each other's, and r²SCAN's levels are set against HSE06's band edges, so the three aren't independent. Spin–orbit coupling is left out. Where an element has several sites, members may be on different ones. A value that isn't settled is left out, and the members' own records have further doubts. On 104 measured levels r²SCAN was 14% of the gap off on average, which passed our mark. It missed on 3d metals on a site and in Ge. On 105 measured levels HSE06 was 13% of the gap off on average, which passed our mark. It missed on 3d metals on a site, on interstitials and in Ge. On 98 measured levels DD-RSH-CAM was 16% of the gap off on average, which passed our mark. It missed on 3d metals on a site, on interstitials, in Ge, on single acceptors, on interstitial hydrogen and on 3d metals. The tests of the method as it's run here weren't blind: the calculation, and our rules for which values count, were refined after results on those cases had been seen, though nothing was fitted to them. In earlier blind tests against measurement, all three passed our mark on hydrogen and missed it on single donors, and r²SCAN passed it on 3d metals and missed it on single acceptors. A level in the gap is never negative, so the tally of signs says nothing here."], "members": [{"member": "HfS2 (P-3m1)", "note": "None was found in each method."}, {"member": "HfZrO4 (Cmmm)", "note": "None is counted, though there may be one, in r²SCAN. It isn't settled in HSE06 and DD-RSH-CAM."}, {"member": "HfZrO4 (P-1)", "note": "It is (+2/0) in each method.", "r²SCAN": 4.77, "HSE06": 4.66, "DD-RSH-CAM": 5.03}, {"member": "HfZrO4 (P2_1)", "note": "It is (+2/0) in each method.", "r²SCAN": 4.89, "HSE06": 4.73, "DD-RSH-CAM": 5.04}, {"member": "HfO2 (P2_1/c)", "note": "It is (+2/0) in each method.", "r²SCAN": 5.18, "HSE06": 5.02, "DD-RSH-CAM": 5.4}, {"member": "HfO2 (Pca2_1)", "note": "It is (+2/0) in r²SCAN and HSE06. It isn't settled in DD-RSH-CAM.", "r²SCAN": 5.34, "HSE06": 5.15}, {"member": "HfSiO4 (I4_1/amd)", "note": "None was found in r²SCAN. It isn't settled in HSE06 and DD-RSH-CAM."}], "agreement": {"margin": 0.05, "all methods": {"on_each_member's_sign": {"agree": 4, "disagree": 0}, "on_each_pair's_order": {"agree": 5, "disagree": 0, "too_close_to_tell": 1}}, "HSE06 against r²SCAN": {"on_each_member's_sign": {"agree": 4, "disagree": 0}, "on_each_pair's_order": {"agree": 6, "disagree": 0}, "mean_difference": -0.155, "mean_absolute_difference_as_percent_of_the_mean_size": 3.1, "mean_absolute_difference_in_changes_between_members_as_percent_of_their_mean_size": 12.0}, "DD-RSH-CAM against r²SCAN": {"on_each_member's_sign": {"agree": 3, "disagree": 0}, "on_each_pair's_order": {"agree": 2, "disagree": 0, "too_close_to_tell": 1}, "mean_difference": 0.21, "mean_absolute_difference_as_percent_of_the_mean_size": 4.2, "mean_absolute_difference_in_changes_between_members_as_percent_of_their_mean_size": 26.8}}}, {"quantity": "the acceptor level, at which it turns negative, in eV above the valence-band top", "methods_and_checks": ["Each member is one guest atom in a supercell at one k-point, corrected for the cell's size, and usually by a larger cell in r²SCAN, which in narrow gaps has four. With VASP its structures were searched for in PBEsol and relaxed in r²SCAN, with rVV10 where that is named. The hybrids HSE06 and DD-RSH-CAM, in our DFT code, start mainly from those and from each other's, and r²SCAN's levels are set against HSE06's band edges, so the three aren't independent. Spin–orbit coupling is left out. Where an element has several sites, members may be on different ones. A value that isn't settled is left out, and the members' own records have further doubts. On 104 measured levels r²SCAN was 14% of the gap off on average, which passed our mark. It missed on 3d metals on a site and in Ge. On 105 measured levels HSE06 was 13% of the gap off on average, which passed our mark. It missed on 3d metals on a site, on interstitials and in Ge. On 98 measured levels DD-RSH-CAM was 16% of the gap off on average, which passed our mark. It missed on 3d metals on a site, on interstitials, in Ge, on single acceptors, on interstitial hydrogen and on 3d metals. The tests of the method as it's run here weren't blind: the calculation, and our rules for which values count, were refined after results on those cases had been seen, though nothing was fitted to them. In earlier blind tests against measurement, all three passed our mark on hydrogen and missed it on single donors, and r²SCAN passed it on 3d metals and missed it on single acceptors. A level in the gap is never negative, so the tally of signs says nothing here."], "members": [{"member": "HfS2 (P-3m1)", "r²SCAN+rVV10": 1.54, "HSE06": 1.39, "DD-RSH-CAM": 1.39}, {"member": "HfZrO4 (Cmmm)", "note": "It isn't settled in DD-RSH-CAM.", "r²SCAN": 3.82, "HSE06": 3.56}, {"member": "HfZrO4 (P-1)", "r²SCAN": 3.99, "HSE06": 3.73, "DD-RSH-CAM": 4.12}, {"member": "HfZrO4 (P2_1)", "r²SCAN": 3.99, "HSE06": 3.71, "DD-RSH-CAM": 4.15}, {"member": "HfO2 (P2_1/c)", "r²SCAN": 3.95, "HSE06": 3.73, "DD-RSH-CAM": 4.15}, {"member": "HfO2 (Pca2_1)", "note": "It isn't settled in DD-RSH-CAM.", "r²SCAN": 3.95, "HSE06": 3.72}, {"member": "HfSiO4 (I4_1/amd)", "note": "It isn't settled in HSE06.", "r²SCAN": 4.17, "DD-RSH-CAM": 4.27}], "agreement": {"margin": 0.05, "all methods": {"on_each_member's_sign": {"agree": 7, "disagree": 0}, "on_each_pair's_order": {"agree": 10, "disagree": 0, "too_close_to_tell": 6}}, "r²SCAN against HSE06": {"on_each_member's_sign": {"agree": 5, "disagree": 0}, "on_each_pair's_order": {"agree": 4, "disagree": 0, "too_close_to_tell": 6}, "mean_difference": 0.25, "mean_absolute_difference_as_percent_of_the_mean_size": 6.8, "mean_absolute_difference_in_changes_between_members_as_percent_of_their_mean_size": 41.7}, "DD-RSH-CAM against HSE06": {"on_each_member's_sign": {"agree": 4, "disagree": 0}, "on_each_pair's_order": {"agree": 3, "disagree": 0, "too_close_to_tell": 3}, "mean_difference": 0.313, "mean_absolute_difference_as_percent_of_the_mean_size": 10.0, "mean_absolute_difference_in_changes_between_members_as_percent_of_their_mean_size": 19.2}}}, {"quantity": "formation energy from the elements at 0 K, with the Fermi level in mid-gap, in eV", "methods_and_checks": ["The guest comes from its element at 0 K, and any atom that it replaces returns to its own, so no compound limits their chemical potentials. The Fermi level is in the middle of HSE06's gap, and each method has its own lowest charge there. The elements have r²SCAN's structures and magnetic orders in each method, but for weak moments and moves worth under 0.05 eV, and any change that r²SCAN found in a larger supercell is added in each. Unless it's noted otherwise, the r²SCAN and rev-vdW-DF2 values are VASP's, shifted by our DFT code's difference from it on single points in r²SCAN. The HSE06 value comes from the same code and supercells as its levels, with no dispersion forces. The rev-vdW-DF2 value comes from single points in VASP on r²SCAN's structures and spins, at each charge within 0.5 eV of the lowest in r²SCAN. HSE06's and rev-vdW-DF2's formation energies haven't been checked against measurements."], "members": [{"member": "HfS2 (P-3m1)", "note": "HSE06's value rests on elemental Hf and Ti, and a hybrid is poorly suited to a metal with partly filled d bands.", "r²SCAN+rVV10": 1.02, "HSE06": 0.97, "rev-vdW-DF2": 0.87}, {"member": "HfZrO4 (Cmmm)", "note": "The shift of VASP's values is 0.37 eV downwards.", "r²SCAN": 1.68, "rev-vdW-DF2": 1.47}, {"member": "HfZrO4 (P-1)", "note": "HSE06's value rests on elemental Hf and Ti, and a hybrid is poorly suited to a metal with partly filled d bands. The shift of VASP's values is 0.34 eV downwards.", "r²SCAN": 1.86, "HSE06": 1.83, "rev-vdW-DF2": 1.69}, {"member": "HfZrO4 (P2_1)", "note": "HSE06's value rests on elemental Hf and Ti, and a hybrid is poorly suited to a metal with partly filled d bands. The shift of VASP's values is 0.34 eV downwards.", "r²SCAN": 1.89, "HSE06": 1.86, "rev-vdW-DF2": 1.73}, {"member": "HfO2 (P2_1/c)", "note": "HSE06's value rests on elemental Hf and Ti, and a hybrid is poorly suited to a metal with partly filled d bands. The shift of VASP's values is 0.37 eV downwards.", "r²SCAN": 1.85, "HSE06": 1.79, "rev-vdW-DF2": 1.65}, {"member": "HfO2 (Pca2_1)", "note": "HSE06's value rests on elemental Hf and Ti, and a hybrid is poorly suited to a metal with partly filled d bands. The shift of VASP's values is 0.35 eV downwards.", "r²SCAN": 1.9, "HSE06": 1.84, "rev-vdW-DF2": 1.73}, {"member": "HfSiO4 (I4_1/amd)", "note": "The shift of VASP's values is 0.34 eV downwards.", "r²SCAN": 2.64, "rev-vdW-DF2": 2.35}], "agreement": {"margin": 0.1, "all methods": {"on_each_member's_sign": {"agree": 7, "disagree": 0}, "on_each_pair's_order": {"agree": 13, "disagree": 0, "too_close_to_tell": 6}}, "r²SCAN against rev-vdW-DF2": {"on_each_member's_sign": {"agree": 6, "disagree": 0}, "on_each_pair's_order": {"agree": 9, "disagree": 0, "too_close_to_tell": 6}, "mean_difference": 0.2, "mean_absolute_difference_as_percent_of_the_mean_size": 11.3, "mean_absolute_difference_in_changes_between_members_as_percent_of_their_mean_size": 17.1}, "HSE06 against rev-vdW-DF2": {"on_each_member's_sign": {"agree": 5, "disagree": 0}, "on_each_pair's_order": {"agree": 4, "disagree": 0, "too_close_to_tell": 6}, "mean_difference": 0.124, "mean_absolute_difference_as_percent_of_the_mean_size": 8.1, "mean_absolute_difference_in_changes_between_members_as_percent_of_their_mean_size": 6.1}}}]}